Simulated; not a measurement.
{"formula": "LaAuAl4Ge2", "space_group": "R-3m", "property": "electric field gradients and quadrupole couplings", "method": {"name": "r²SCAN", "program": "dft", "known_error": "These runs use's own PAW data, which differ from the ground state's."}, "notes": ["The gradients are for atoms at rest. Vzz is the tensor's principal value of largest size. A coupling is the size of eQVzz/h, for the isotope's tabulated quadrupole moment Q (Stone, IAEA, INDC(NDS)-0833, 2021). A site's number counts its element's sites in the structure's order.", "Spin–orbit coupling is left out, which can move the gradients at and beside Au. In our tests it moved some heavy elements' by next to nothing, and Bi's in Bi₂Se₃ by over half."], "caution": "Some of these results are doubtful; see the notes after them.", "structure": {"cell": {"a": 4.245, "c": 32.007}, "sites": [["La", "3a", 0, 0, 0], ["Au", "3b", 0, 0, 0.5], ["Al", "6c", 0, 0, 0.1912], ["Al", "6c", 0, 0, 0.4193], ["Ge", "6c", 0, 0, 0.2735]], "relaxed_in": "r²SCAN", "starting_structure": "a calculated one, made by putting other elements into a structure from the Materials Project or the Crystallography Open Database and relaxing it with the learned potential PET-OMat"}, "values": {"sites": {"La": {"Vzz_1e21_V_per_m2": 1.09, "asymmetry": 0.0, "isotope": "139La", "quadrupole_coupling_size_MHz": 5.42, "highest_NQR_line_MHz": 1.16}, "Au": {"Vzz_1e21_V_per_m2": 5.86, "asymmetry": 0.0, "Vzz_axis": "along c (towards a neighbouring Al)", "isotope": "197Au", "quadrupole_coupling_size_MHz": 77.5, "highest_NQR_line_MHz": 38.7}, "Al1": {"Vzz_1e21_V_per_m2": 1.72, "asymmetry": 0.0, "isotope": "27Al", "quadrupole_coupling_size_MHz": 6.11, "highest_NQR_line_MHz": 1.83}, "Al2": {"Vzz_1e21_V_per_m2": -1.63, "asymmetry": 0.0, "isotope": "27Al", "quadrupole_coupling_size_MHz": 5.78, "highest_NQR_line_MHz": 1.73}, "Ge": {"Vzz_1e21_V_per_m2": -3.66, "asymmetry": 0.0, "isotope": "73Ge", "quadrupole_coupling_size_MHz": 17.3, "highest_NQR_line_MHz": 2.89}}}, "ground_state": {"method": "r²SCAN", "program": "dft", "energy_above_hull_meV_per_atom": 0, "magnetic_order": "none"}, "notes_on_the_results": {"notes": ["At Au, a coarser mesh of k-points changes the gradient by 7%.", "By Löwdin's projections in the DFT code, Au's d orbitals hold 9.47 electrons, and dxy + dx²−y² − (dxz + dyz)/2 − dz² is +0.01, with z along the axis of Vzz. These counts move charge from anions to cations, so they compare only between sites with like neighbours, and to about 0.03 electron. A positive imbalance makes Vzz more positive, but uneven p orbitals, which aren't counted, often outweigh it.", "The gradient at Au is less sure than the known error says. Those of linear gold(I) were 11 to 38% too small, and those of square-planar gold(III) up to 1.9 mm/s off, most of all where the measured one is near zero.", "At La, Al1, Al2 and Ge, a coarser mesh of k-points may change the gradient by up to a quarter, or by 0.04 × 10²¹ V/m² where it is small."]}, "run_times": {"this_property": ["r²SCAN single point with electric field gradients (8 atoms, 2,700 k-points): 55 s on 4 vCPUs (Intel Xeon).", "r²SCAN single point with electric field gradients on a coarser k-mesh as a check (8 atoms, 1,250 k-points): 84 s on 4 vCPUs (Intel Xeon).", "r²SCAN single point (8 atoms, 675 k-points): 16 s on 4 vCPUs (AMD EPYC).", "Together these used 10 vCPU-minutes."]}}